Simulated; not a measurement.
{"reaction": "GaEt3 → GaEt2 + Et", "what": "Loss of Et from triethylgallium (TEGa) as a radical, in the gas", "ligands": {"Et": "ethyl"}, "about": "Each species is calculated as one uncharged molecule in vacuum, in its lowest form found, whatever its form in a real solid, liquid or vapour. Molecules are chosen to fill series, and some have never been made.", "series": ["Loss of Et from MEt3 as a radical, in the gas", "Loss of X from GaX3 as a radical, in the gas", "Loss of Et from GaEtZ2 as a radical, in the gas", "Loss of Et from GaEtₙH₃₋ₙ as a radical, in the gas", "Loss of Et from GaEtₙ as a radical, in the gas"], "method": {"program": "The DFT code, in Gaussian basis sets, with all electrons and scalar relativity (X2C).", "structures": "Shapes, conformers and spins were searched with the learned potential OrbMol-v2. The lowest few of each spin were then relaxed in PBE0-D3(BJ), which also gave the harmonic vibrations. That used x2c-TZVPPall on C and H, and the energies' basis on other atoms.", "energies": "Single points on those structures, each with a search for lower electronic states, in x2c-TZVPPall (quadruple zeta from K on) with added diffuse functions, and with no counterpoise correction. Open shells are unrestricted, and so is a singlet where that lowers it. Each species has the spin that is lowest in ωB97M-V, which is the main method. ωB97M(2) is a double hybrid.", "CCSD(T)": "On restricted Hartree–Fock orbitals, in x2c-TZVPPall, plus MP2's change on going to x2c-QZVPPall with added diffuse functions. Hf to Hg instead have cc-pwCVTZ-PP and cc-pwCVQZ-PP, with core potentials. The valence is correlated, with any shells just under it, and the rest is frozen. It isn't extrapolated to a complete basis.", "thermal_terms": "An ideal gas at 1 bar, of rigid rotors with PBE0-D3(BJ)'s unscaled harmonic vibrations. The entropy of modes under about 100 cm⁻¹ is damped by Grimme's formula. Only one conformer counts, so entropies and free energies of floppy molecules are rough. All the methods share these terms, and the spin–orbit shift.", "charges_and_bond_orders": "Intrinsic charges and spin populations come from the DFT code's own form of intrinsic atomic orbitals, and bond orders are Wiberg–Mayer indices in similar orbitals.", "spin_orbit_coupling": "Only degenerate radicals' first-order lowering is counted, from their PBE0 orbitals, or for a free atom from the DFT code's built-in PBE atom."}, "check_against_measurements": "This reaction counts as unchecked, as the check had too few cases like it. On 36 measured main-group bond enthalpies (nearly all to H, halogens or alkyls, and none of them to Ga or In), ωB97M-V is off by a mean of 10 kJ/mol (3.1%), and passes the marks that were set beforehand.", "check_of_the_search": "Of 139 random reactions that were searched again, with 2.5 times the effort and other random starts, 0 of 263 species and 2 of 32 saddles came out over 4 kJ/mol lower. The largest fall in a barrier was 41 kJ/mol (13%). The reaction enthalpies moved by a mean of 0.1 kJ/mol (0.04%). That leaves out 1 whose repeat hadn't ended.", "products_less_reactants": {"enthalpy_at_298_K_kJ_per_mol": {"ωB97M-V": 293.1, "PBE0-D3(BJ)": 279.8, "r²SCAN-D4": 265.5, "ωB97M(2)": 298.5, "CCSD(T)": 298.2}, "agreement": "The 5 values agree on its sign. They span 33 kJ/mol, or 11% of ωB97M-V's.", "its_parts_kJ_per_mol": {"ωB97M-V electronic energy": 306.3, "spin–orbit shift": 0.0, "PBE0-D3(BJ) zero-point energy": -16.3, "heating to 298 K": 3.1}, "PBE0-D3(BJ)_entropy_at_298_K_J_per_mol_K": 190, "ωB97M-V_Gibbs_energy_at_1_bar_kJ_per_mol": {"298 K": 236, "500 K": 196, "700 K": 157}, "D3(BJ)_dispersion's_part_of_PBE0's_value_kJ_per_mol": 10.1}, "the_broken_bond_in_PBE0-D3(BJ)": {"ligand": "Et", "distances_Å": {"Ga–C": 1.974}, "bond_order": 0.86, "relaxed_force_constant_N_per_m": 217, "ligand's_intrinsic_charge_e": -0.29, "ligand's_Bader_charge_e": -0.43, "electronic_energy_to_part_the_unrelaxed_fragments_kJ_per_mol": 332, "their_relaxation_afterwards_kJ_per_mol": {"the rest": -2, "the ligand": -37}}, "ceilings_on_the_rate": {"method": "A rough ceiling, as no path was searched: the equilibrium constant, times the rate at which the two products would rejoin if every collision of hard spheres 5 Å across did so, and at most kT/h. A barrier to rejoining, a change of spin or the need to line up makes the real rate lower, perhaps by powers of ten. It's the forward rate alone, in the high-pressure limit, so a small molecule at a reactor's pressure can be far slower, and a surface far faster. The rates aren't checked against measurements, and an error of 10 kJ/mol changes one 8-fold at 300 °C. The methods share their entropies, whose error can be tenfold too, and isn't in the spread.", "200 °C": {"log10_of_the_rate_per_s": {"ωB97M-V": -12.4, "PBE0-D3(BJ)": -10.9, "r²SCAN-D4": -9.3, "ωB97M(2)": -13.0, "CCSD(T)": -12.9}, "spread_across_methods_in_powers_of_ten": 3.6, "in_ωB97M-V": {"set_by": "the products' parting", "ΔH_kJ_per_mol": 293, "log10_of_the_prefactor_of_exp(−ΔH/RT)_per_s": 19.9}}, "300 °C": {"log10_of_the_rate_per_s": {"ωB97M-V": -6.7, "PBE0-D3(BJ)": -5.5, "r²SCAN-D4": -4.2, "ωB97M(2)": -7.2, "CCSD(T)": -7.2}, "spread_across_methods_in_powers_of_ten": 3.0, "in_ωB97M-V": {"set_by": "the products' parting", "ΔH_kJ_per_mol": 292, "log10_of_the_prefactor_of_exp(−ΔH/RT)_per_s": 19.9}}, "400 °C": {"log10_of_the_rate_per_s": {"ωB97M-V": -2.7, "PBE0-D3(BJ)": -1.7, "r²SCAN-D4": -0.6, "ωB97M(2)": -3.2, "CCSD(T)": -3.1}, "spread_across_methods_in_powers_of_ten": 2.6, "in_ωB97M-V": {"set_by": "the products' parting", "ΔH_kJ_per_mol": 291, "log10_of_the_prefactor_of_exp(−ΔH/RT)_per_s": 19.8}}}, "species": [{"species": "GaEt3", "name": "triethylgallium (TEGa)", "formula": "C6H15Ga", "spin": "singlet", "starts_relaxed": {"by the learned potential": 32, "by DFT, until clearly higher": 3}, "in_PBE0-D3(BJ)": {"bonds_to_the_centre": [{"ligand": "Et", "count": 3, "distances_Å": {"Ga–C": 1.974}, "bond_order": 0.86, "relaxed_force_constant_N_per_m": 217, "ligand's_intrinsic_charge_e": -0.29}], "angles_degrees": {"C–Ga–C": [120]}, "centre's_charge_e": {"intrinsic": 0.88, "Bader": 1.28}, "dipole_moment_D": 0.02, "highest_filled_level_eV": -6.82, "orbital_gap_eV": 6.27, "zero_point_energy_kJ_per_mol": 507.6, "entropy_at_298_K_J_per_mol_K": 442, "strongest_harmonic_infrared_bands_[cm⁻¹,km/mol]": [[552, 59], [561, 51], [3028, 222], [3091, 105], [3107, 108]], "atoms_Å": "Ga 0.000 0.000 0.000; C 2.707 -1.187 0.289; C 1.537 -1.037 -0.676; H 3.120 -0.216 0.574; H 2.404 -1.682 1.215; H 3.526 -1.773 -0.138; H 1.160 -2.021 -0.981; H 1.864 -0.566 -1.610; C -1.190 1.542 2.240; C 0.019 0.703 1.844; H -1.132 1.892 3.275; H -2.121 0.979 2.142; H -1.291 2.427 1.607; H 0.126 -0.157 2.516; H 0.945 1.273 1.975; C -1.428 -0.180 -2.598; C -1.562 0.319 -1.164; H -1.241 -1.256 -2.635; H -2.328 0.012 -3.190; H -0.595 0.302 -3.115; H -2.427 -0.145 -0.675; H -1.778 1.393 -1.146"}}, {"species": "GaEt2", "name": "diethylgallium", "formula": "C4H10Ga", "spin": "doublet", "⟨S²⟩_in_ωB97M-V": 0.753, "starts_relaxed": {"by the learned potential": 32, "by DFT, until clearly higher": 3}, "in_PBE0-D3(BJ)": {"bonds_to_the_centre": [{"ligand": "Et", "count": 2, "distances_Å": {"Ga–C": 2.0}, "bond_order": 0.9, "relaxed_force_constant_N_per_m": 181, "ligand's_intrinsic_charge_e": -0.27}], "angles_degrees": {"C–Ga–C": [118]}, "centre's_charge_e": {"intrinsic": 0.54, "Bader": 0.78}, "centre's_intrinsic_spin_population": 0.74, "dipole_moment_D": 0.78, "highest_filled_level_eV": -4.82, "orbital_gap_eV": 2.89, "zero_point_energy_kJ_per_mol": 335.5, "entropy_at_298_K_J_per_mol_K": 376, "strongest_harmonic_infrared_bands_[cm⁻¹,km/mol]": [[501, 44], [3017, 41], [3033, 112], [3095, 46], [3113, 66]], "atoms_Å": "Ga 0.000 0.000 0.000; C 2.180 -1.614 -1.317; C 1.910 -0.413 -0.425; H 1.696 -1.507 -2.290; H 3.250 -1.757 -1.498; H 1.800 -2.536 -0.873; H 2.309 0.508 -0.867; H 2.406 -0.519 0.547; C -1.855 1.854 1.484; C -0.394 1.558 1.191; H -1.974 2.715 2.148; H -2.411 2.070 0.569; H -2.349 1.005 1.961; H 0.101 2.416 0.721; H 0.163 1.357 2.114"}}, {"species": "Et", "name": "ethyl radical", "formula": "C2H5", "smiles": "[CH2]C", "spin": "doublet", "⟨S²⟩_in_ωB97M-V": 0.753}], "run_times": ["search over shapes, conformers and spins, with the learned potential OrbMol-v2, 3 runs (7 to 22 atoms): 14 to 132 s each on 4 vCPUs (AMD EPYC, Intel Xeon).", "PBE0-D3(BJ) relaxations and vibrations, in the DFT code (22 atoms): 119 s on 8 vCPUs (AMD EPYC).", "single points in four functionals, with PBE0's charges and bond orders, in the DFT code (22 atoms): 74 s on 8 vCPUs (AMD EPYC).", "PBE0-D3(BJ) relaxations and vibrations, in the DFT code, 2 runs (7 to 15 atoms): 20 to 219 s each on 4 vCPUs (AMD EPYC).", "single points in four functionals, with PBE0's charges and bond orders, in the DFT code, 2 runs (7 to 15 atoms): 19 to 94 s each on 4 vCPUs (AMD EPYC).", "CCSD(T) in a triple-zeta basis, and MP2 in a quadruple-zeta one, in the DFT code (22 atoms): 157 s on 32 vCPUs (AMD EPYC).", "CCSD(T) in a triple-zeta basis, and MP2 in a quadruple-zeta one, in the DFT code (15 atoms): 260 s on 16 vCPUs (AMD EPYC).", "CCSD(T) in a triple-zeta basis, and MP2 in a quadruple-zeta one, in the DFT code (7 atoms): 9 s on 4 vCPUs (AMD EPYC).", "PBE0-D3(BJ) single points of the two unrelaxed fragments, in the DFT code (15 atoms): 6 s on 4 vCPUs (AMD EPYC)."]}